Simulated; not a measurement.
{"formula": "Ca3NiPd", "space_group": "P2_1/m", "property": "electric field gradients and quadrupole couplings", "method": {"name": "r²SCAN", "program": "our DFT code", "known_error": "In our tests on 74 crystals, 83 quadrupole couplings of various elements lay typically 10% from the measured ones, and within 25% four times in five, though small ones can be far off."}, "notes": ["The gradients are for atoms at rest. Vzz is the tensor's principal value of largest size. A coupling is the size of eQVzz/h, for the isotope's tabulated quadrupole moment Q (Stone, IAEA, INDC(NDS)-0833, 2021). A site's number counts its element's sites in the structure's order.", "The gradient at Pd is what is left of large parts that cancel. In our repeats of gradients over 0.3 × 10²¹ V/m² that passed our other checks, our DFT code's and VASP's sizes differed by over a quarter at 3 of 36 sites of Pd and 12 of 55 of Pt.", "The gradient at Ni is less sure than the known error says. In our repeats of gradients over 0.3 × 10²¹ V/m² that passed our other checks, our DFT code's and VASP's sizes differed by over a quarter at 17 of 48 sites of Ni and 12 of 44 of Ir, against 4% of all others."], "caution": "Some of these results are doubtful; see the notes after them.", "values": {"sites": {"Ca1": {"Vzz_1e21_V_per_m2": 2.36, "asymmetry": 0.78, "Vzz_axis": "at 66° to its shortest bond (to Ni)", "isotope": "43Ca", "quadrupole_coupling_size_MHz": 2.32, "highest_NQR_line_MHz": 0.466}, "Ca2": {"Vzz_1e21_V_per_m2": -1.7, "asymmetry": 0.52, "Vzz_axis": "at 21° to its shortest bond (to Ni)", "isotope": "43Ca", "quadrupole_coupling_size_MHz": 1.68, "highest_NQR_line_MHz": 0.349}, "Ca3": {"Vzz_1e21_V_per_m2": -2.2, "asymmetry": 0.62, "Vzz_axis": "towards a neighbouring Ni", "isotope": "43Ca", "quadrupole_coupling_size_MHz": 2.17, "highest_NQR_line_MHz": 0.446}, "Ni": {"Vzz_1e21_V_per_m2": -2.54, "asymmetry": 1.0, "isotope": "61Ni", "quadrupole_coupling_size_MHz": 9.95, "highest_NQR_line_MHz": 5.74}, "Pd": {"Vzz_1e21_V_per_m2": -2.56, "asymmetry": 0.39, "isotope": "105Pd", "quadrupole_coupling_size_MHz": 40.8, "highest_NQR_line_MHz": 11.9}}}, "structure": {"cell": {"a": 7.935, "b": 4.168, "c": 8.19, "beta": 112.93}, "sites": [["Ca", "2e", 0.0883, 0.25, 0.2263], ["Ca", "2e", 0.3078, 0.25, 0.9157], ["Ca", "2e", 0.6399, 0.25, 0.4124], ["Ni", "2e", 0.0358, 0.25, 0.5518], ["Pd", "2e", 0.647, 0.25, 0.8124]], "relaxed_in": "r²SCAN", "starting_structure": "a calculated one from the Alexandria database"}, "ground_state": {"method": "r²SCAN", "program": "our DFT code", "energy_above_hull_meV_per_atom": 35, "magnetic_order": "none"}, "notes_on_the_results": {"notes": ["At Ni and Pd, a coarser mesh of k-points may change the gradient by up to a quarter, or by 0.04 × 10²¹ V/m² where it is small.", "Where the asymmetry is near 1, Vzz's sign and axis say little."]}, "run_times": {"this_property": ["Our DFT code, r²SCAN single point with electric field gradients, 2 runs (10 atoms): 30 s (784 k-points) and 56 s (1,560 k-points) on 16 vCPUs (AMD EPYC)."]}}